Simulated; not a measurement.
{"formula": "CsBaNiCl6", "space_group": "I-4m2", "property": "relaxed structure and formation energy", "method": {"name": "r²SCAN+U+rVV10 (U = 2.4 eV on Ni)", "program": "dft", "known_error": "On oxides and halides with a U in our tests, it missed measured formation enthalpies by 0.03 eV per atom and volumes by 2% on average. Its competing phases and elements may have used any of our builds. Put on one zero, their energies agreed within 0.13 meV per atom in nine of ten, but about one magnetic run in fifty ended in another state."}, "notes": ["The hull is built from a list of measured and predicted phases of these elements, in the same method. Most of those were relaxed by a learned potential and then loosely by DFT, which in a few left the potential's cell as it was.", "The energies of the metals with a U, and of O₂, F₂ and Cl₂, each have a shift that is fitted to measured formation enthalpies.", "The states at the Fermi level are averaged over about 0.1 eV.", "A label such as Cl1 counts that element's sites, in the structure's order.", "The formation energy is relative to bcc Cs, bcc Ba, Ni's fitted energy and Cl₂'s fitted energy.", "Our list of phases has no other structure of this formula, so none was compared.", "r²SCAN+U+rVV10 can choose the wrong magnetic order, or give one to a crystal that really has none."], "caution": "Some of these results are doubtful; see the notes after them.", "structure": {"cell": {"a": 6.768, "c": 9.914}, "sites": [["Cs", "2a", 0, 0, 0], ["Ba", "2b", 0, 0, 0.5], ["Ni", "2c", 0, 0.5, 0.25], ["Cl", "4f", 0, 0.5, 0.005], ["Cl", "8h", 0.2377, 0.7377, 0.25]], "relaxed_in": "r²SCAN+U+rVV10 (U = 2.4 eV on Ni)", "before_relaxation": {"source": "a calculated one from the Alexandria database", "space_group": "Cm", "cell": {"a": 12.012, "b": 6.904, "c": 6.76, "beta": 118.98}, "sites": [["Cs", "2a", 0, 0, 0], ["Ba", "2a", 0.4714, 0, 0.4594], ["Ni", "2a", 0.7459, 0, 0.2605], ["Cl", "2a", 0.5084, 0, 0.9999], ["Cl", "2a", 0.9803, 0, 0.493], ["Cl", "4b", 0.2291, 0.2718, 0.4808], ["Cl", "4b", 0.2617, 0.2652, 0.0455]]}}, "values": {"formation_energy_eV_per_atom": -1.819, "energy_above_hull_meV_per_atom": 66, "band_gap_eV": 0.0, "states_at_fermi_level_per_eV_per_atom": 0.15, "unenhanced_sommerfeld_coefficient_mJ_per_K2_per_mol_of_atoms": 0.35, "density_g_per_cm3": 3.96, "volume_Å3_per_atom": 25.23, "magnetic_order": "ferromagnetic", "kind_of_order_is_decided_in_this_method": true, "net_moment_μB_per_formula_unit": 1.0, "dimensions_of_bonding": 3, "is_polar": false, "nearest_neighbours_Å": {"Ni–Cl": 2.28, "Ba–Cl": 3.38, "Cs–Cl": 3.38}, "neighbours": {"Cs": "12 Cl (4 at 3.38 and 8 at 3.45 Å) [CsCl₁₂ cuboctahedron]", "Ba": "12 Cl (4 at 3.38 and 8 at 3.45 Å) [BaCl₁₂ cuboctahedron]", "Ni": "6 Cl (4 at 2.28 and 2 at 2.43 Å) [NiCl₆ octahedron]", "Cl1": "1 Ni at 2.43 Å, 2 Cs at 3.38 Å and 2 Ba at 3.38 Å", "Cl2": "1 Ni at 2.28 Å, 2 Cs at 3.45 Å and 2 Ba at 3.45 Å"}, "lowest_mixture_of_other_formulas": [{"formula": "CsNiCl3", "space_group": "P6_3/mmc", "share_of_atoms": 0.37, "formation_energy_eV_per_atom": -1.611, "structure_is_from": "the Materials Project"}, {"formula": "BaCl2", "space_group": "Pnma", "share_of_atoms": 0.333, "formation_energy_eV_per_atom": -2.955, "structure_is_from": "the Materials Project"}, {"formula": "CsCl4", "space_group": "P2_1/c", "share_of_atoms": 0.185, "formation_energy_eV_per_atom": -1.016, "structure_is_by_analogy": true}, {"formula": "NiCl2", "space_group": "R-3m", "share_of_atoms": 0.111, "formation_energy_eV_per_atom": -1.039, "structure_is_from": "the Materials Project"}], "energy_above_that_mixture_meV_per_atom": 66}, "notes_on_the_results": {"notes": ["DFT reaches this structure both by itself and after a learned potential has taken the relaxation's first steps. No distortion of lower symmetry was looked for, except any that an order of spins or orbitals brings, so the crystal may be unstable against one.", "The crystal's relaxation began in space group Cm with 9 atoms in the primitive cell, and ended within 0.03 Å of the higher symmetry of space group I-4m2.", "Through its 12 Cl, Ba shares faces with 4 Ni, and corners with 12 Ba. Through its 6 Cl, Ni shares faces with 4 Ba. That count leaves out Cs.", "Occupations of the d shells' natural orbitals, out of 1 for each spin, with U = 2.4 eV on Ni: Ni, majority 1.00 × 3, 0.98, 0.81 and minority 1.00 × 3, 0.32, 0.25.", "The electrons with a U may settle in several states, and this is the lowest that a search found in this cell.", "It has no gap, as the valence and conduction bands overlap, by at least 0.21 eV.", "The crystal comes out as a metal with its U, which suits insulators: a U favours moments, and an order of charges or orbitals that would open a gap can be missed."]}, "run_times": {"relaxation_and_ground_state": ["The learned potential PET-OMat, first guess at the structure, which DFT may not use (9 atoms): 10 s on 4 vCPUs (Intel Xeon).", "r²SCAN+U+rVV10 single point, 9 runs (9 atoms): from 10 s (72 k-points, light settings) to 34 s (48 k-points, spin-polarised) on 4 vCPUs (Intel Xeon), summing to 3.4 min.", "r²SCAN+U+rVV10 single point, 13 runs (spin-polarised, light settings): from 10 s (9 atoms, 96 k-points) to 36 s (18 atoms, 64 k-points) on 16 vCPUs, summing to 4.8 min.", "r²SCAN+U+rVV10 search for the lowest filling of the orbitals, 3 runs (9 atoms, 16 k-points, spin-polarised, light settings): 26 to 47 s each on 4 vCPUs (Intel Xeon), summing to 1.9 min.", "r²SCAN+U+rVV10 relaxation, 12 runs (spin-polarised): from 8 s (9 atoms, 48 k-points, 5 steps) to 5.4 min (36 atoms, 60 k-points, 7 steps) on 16 vCPUs, summing to 19 min.", "r²SCAN+U+rVV10 single point with band energies, 4 runs (9 atoms, 384 k-points, spin-polarised): from 16 s (bands at 37 k-points) to 77 s (bands at 287 k-points) on 16 vCPUs, summing to 3.4 min.", "Together these used 7.7 vCPU-hours."]}}